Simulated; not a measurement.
{"formula": "Au2CuGa", "space_group": "P4/mmm", "property": "electric field gradients and quadrupole couplings", "method": {"name": "r²SCAN", "program": "dft", "known_error": "These runs use's own PAW data, which differ from the ground state's."}, "notes": ["The gradients are for atoms at rest. Vzz is the tensor's principal value of largest size. A coupling is the size of eQVzz/h, for the isotope's tabulated quadrupole moment Q (Stone, IAEA, INDC(NDS)-0833, 2021).", "Spin–orbit coupling is left out, which can move the gradients at and beside Au. In our tests it moved some heavy elements' by next to nothing, and Bi's in Bi₂Se₃ by over half."], "caution": "Some of these results are doubtful; see the notes after them.", "structure": {"cell": {"a": 4.251, "c": 3.421}, "sites": [["Au", "2e", 0, 0.5, 0.5], ["Cu", "1a", 0, 0, 0], ["Ga", "1c", 0.5, 0.5, 0]], "relaxed_in": "r²SCAN", "starting_structure": "a calculated one from the Alexandria database"}, "values": {"sites": {"Au": {"Vzz_1e21_V_per_m2": -10.5, "asymmetry": 0.46, "Vzz_axis": "at right angles to c", "isotope": "197Au", "quadrupole_coupling_size_MHz": 139, "highest_NQR_line_MHz": 72.2}, "Cu": {"Vzz_1e21_V_per_m2": -1.31, "asymmetry": 0.0, "isotope": "63Cu", "quadrupole_coupling_size_MHz": 6.94, "highest_NQR_line_MHz": 3.47}, "Ga": {"Vzz_1e21_V_per_m2": 1.6, "asymmetry": 0.0, "isotope": "69Ga", "quadrupole_coupling_size_MHz": 6.63, "highest_NQR_line_MHz": 3.31}}}, "ground_state": {"method": "r²SCAN", "program": "dft", "energy_above_hull_meV_per_atom": 57, "magnetic_order": "none"}, "notes_on_the_results": {"notes": ["By Löwdin's projections in the DFT code, Au's d orbitals hold 9.67 electrons, and dxy + dx²−y² − (dxz + dyz)/2 − dz² is −0.07, with z along the axis of Vzz. These counts move charge from anions to cations, so they compare only between sites with like neighbours, and to about 0.03 electron. A positive imbalance makes Vzz more positive, but uneven p orbitals, which aren't counted, often outweigh it.", "The gradient at Au is less sure than the known error says. Those of linear gold(I) were 11 to 38% too small, and those of square-planar gold(III) up to 1.9 mm/s off, most of all where the measured one is near zero.", "At Cu and Ga, a coarser mesh of k-points may change the gradient by up to a quarter, or by 0.04 × 10²¹ V/m² where it is small."]}, "run_times": {"this_property": ["r²SCAN single point with electric field gradients (4 atoms, 15,548 k-points): 67 s on 4 vCPUs (Intel Xeon).", "r²SCAN single point with electric field gradients on a coarser k-mesh as a check (4 atoms, 6,272 k-points): 15 s on 4 vCPUs (Intel Xeon).", "r²SCAN single point (4 atoms, 3,146 k-points): 32 s on 4 vCPUs (Intel Xeon).", "Together these used 7.6 vCPU-minutes."]}}